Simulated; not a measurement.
{"formula": "Ho2AlSi2", "space_group": "Immm", "property": "plasma frequency and Fermi velocity", "method": {"name": "r²SCAN", "program": "Our DFT code and BoltzTraP2 26.3.1", "known_error": "In our tests on 28 metals, its plasma frequencies missed the measured ones by 13% in the median and were mostly too high, most of all in the magnets Fe and FeSn, at 1.7 and 2.6 times the measured."}, "notes": ["BoltzTraP2 interpolated the bands from 331 irreducible k-points. The sums over the Fermi surface are at 300 K, without spin–orbit coupling. The plasma frequency is Drude's, unscreened. All electrons are taken to have one mean free path λ, which isn't calculated. Correlations that make electrons heavier are left out.", "The remaining notes are on the crystal's structure and ground state.", "Ho is calculated as trivalent, with its 4f electrons held in the core, so their moment and levels are left out. Its PAW file is pslibrary's, regenerated with an added f projector that was set by agreement with VASP."], "structure": {"cell": {"a": 4.053, "b": 5.665, "c": 8.663}, "sites": [["Ho", "4i", 0, 0, 0.2894], ["Al", "2b", 0, 0.5, 0.5], ["Si", "4g", 0, 0.2898, 0]], "relaxed_in": "r²SCAN", "starting_structure": "a measured one from the Crystallography Open Database"}, "values": {"plasma_frequency_eV": 4.09, "rms_fermi_velocity_1e5_m_per_s": 5.34, "resistivity_times_mean_free_path_1e-16_ohm_m2": 17.4, "lowest_plasma_frequency_eV": 3.2, "highest_plasma_frequency_eV": 5.12, "resistivity_times_mean_free_path_along_best_axis_1e-16_ohm_m2": 12.0, "resistivity_times_mean_free_path_along_worst_axis_1e-16_ohm_m2": 25.9}, "ground_state": {"method": "r²SCAN", "program": "our DFT code", "energy_above_hull_meV_per_atom": 0, "magnetic_order_without_4f_moments": "none"}, "notes_on_the_results": {"notes": ["The plasma frequency is 5.12 eV along b, 3.70 along a and 3.20 along c, with a root mean square of 4.09. On their own k-mesh, these sums have 0.45 states per eV and atom at the Fermi level.", "The resistivity times λ is 12.0 × 10⁻¹⁶ Ω m² along b, 20.1 along a and 25.9 along c, with a harmonic mean of 17.4."]}, "run_times": {"this_property": ["Our DFT code, r²SCAN single point with band energies, 3 runs (5 atoms, 576 k-points): from 10 s (bands at 136 k-points) to 16 s (bands at 320 k-points) on 4 vCPUs (AMD EPYC), summing to 41 s.", "BoltzTraP2, band interpolation and Boltzmann transport, 2 runs (5 atoms, 3 bands): 7 s (136 irreducible k-points) and 7 s (331 irreducible k-points) on 4 vCPUs (Intel Xeon).", "Together these used 3.7 vCPU-minutes."]}}